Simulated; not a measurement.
{"formula": "KThPt2Sb2", "space_group": "P-3m1", "property": "Bader charges", "method": {"name": "r²SCAN+rVV10, with Bader's analysis of the density", "program": "our DFT code", "known_error": "In our tests on over 100 crystals, our DFT code's and VASP's mean charges of an element differed by 0.01 e in the median, and by about 0.3 e at most, in perchlorates, where our DFT code's match a calculation with all the electrons."}, "notes": ["A Bader charge is not an oxidation state: in a salt it's usually smaller, and in an alloy it also counts how the atoms share the space.", "Our own script averages the atoms' charges, and gives any maximum of the density on a bond between two like atoms of a non-metal or metalloid to those atoms.", "Electrons between the atoms, as in an electride, count as an atom's unless the density has a maximum there.", "The values leave out spin–orbit coupling."], "structure": {"cell": {"a": 4.432, "c": 9.661}, "sites": [["K", "1a", 0, 0, 0], ["Th", "1b", 0, 0, 0.5], ["Pt", "2d", "1/3", "2/3", 0.3205], ["Sb", "2d", "1/3", "2/3", 0.7452]], "relaxed_in": "r²SCAN+rVV10", "starting_structure": "a calculated one from the Alexandria database"}, "values": {"mean_charges_e": {"K": 0.78, "Th": 2.06, "Pt": -1.29, "Sb": -0.13}, "mean_basin_volumes_Å3": {"K": 22.3, "Th": 21.3, "Pt": 28.1, "Sb": 32.3}}, "ground_state": {"method": "r²SCAN+rVV10", "program": "our DFT code", "energy_above_hull_meV_per_atom": 5, "magnetic_order": "none"}, "run_times": {"this_property": ["Our DFT code, r²SCAN+rVV10 single point with Bader charges (6 atoms, 605 k-points): 30 s on 4 vCPUs (Intel Xeon)."]}}